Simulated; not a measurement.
{"formula": "KS2O3", "space_group": "Cc", "property": "point defect", "of": {"defect": "interstitial H"}, "method": {"name": "HSE06 supercell at one k-point, with the atoms held where r²SCAN left them after a search in PBEsol, and corrected for its size", "program": "VASP 6.6.1, with our DFT code for the band gap and the permittivities, and pydefect 0.10.1 for the correction", "known_error": "Hydrogen's levels were 0.09 eV from measured ones on average in eight semiconductors, though in wide gaps it came out deep where a shallow state is also seen."}, "notes": ["Only its likeliest places were calculated, so a lower one may have been missed. Only the nearest neighbours are listed, so longer bonds may be left out.", "The remaining notes are on the crystal's structure and ground state.", "The gap in r²SCAN is typically 20 to 30% too narrow, by our tests."], "caution": "Some of these results are doubtful; see the notes after them.", "structure": {"cell": {"a": 22.225, "b": 8.005, "c": 10.137, "beta": 102.48}, "sites": [["K", "4a", 0, 0.0725, 0], ["K", "4a", 0.1551, 0.4118, 0.0613], ["K", "4a", 0.2053, 0.1151, 0.6763], ["K", "4a", 0.2918, 0.3453, 0.3906], ["S", "4a", 0.0099, 0.4468, 0.1759], ["S", "4a", 0.0319, 0.3104, 0.3458], ["S", "4a", 0.0551, 0.3165, 0.7326], ["S", "4a", 0.1188, 0.1941, 0.3451], ["S", "4a", 0.2727, 0.1699, 0.0069], ["S", "4a", 0.3639, 0.3707, 0.7187], ["S", "4a", 0.3688, 0.2108, 0.023], ["S", "4a", 0.3783, 0.1429, 0.8372], ["O", "4a", 0.0136, 0.1993, 0.6497], ["O", "4a", 0.0585, 0.3012, 0.877], ["O", "4a", 0.1153, 0.3315, 0.6979], ["O", "4a", 0.1162, 0.058, 0.4388], ["O", "4a", 0.1179, 0.1438, 0.2062], ["O", "4a", 0.1674, 0.3167, 0.3959], ["O", "4a", 0.2405, 0.299, 0.9168], ["O", "4a", 0.2595, 0.0012, 0.9537], ["O", "4a", 0.2656, 0.1891, 0.1463], ["O", "4a", 0.2972, 0.3908, 0.6711], ["O", "4a", 0.3917, 0.5041, 0.8089], ["O", "4a", 0.395, 0.3293, 0.6102]], "relaxed_in": "r²SCAN", "starting_structure": "a measured one from the Crystallography Open Database"}, "values": {"host_band_gap_eV": 5.11, "stable_charges": [1, 0, -1], "transition_levels": [{"charges": "+1/0", "above_valence_band_eV": 2.43, "below_conduction_band_eV": 2.69}, {"charges": "0/-1", "above_valence_band_eV": 2.58, "below_conduction_band_eV": 2.54}]}, "ground_state": {"method": "r²SCAN", "program": "our DFT code", "energy_above_hull_meV_per_atom": 39, "magnetic_order": "none"}, "notes_on_the_results": {"notes": ["Charges from +1 to −1 were calculated, in a supercell of 96 atoms whose images lie 11.8 Å apart. There, at one mean-value k-point, away from Γ, VASP relaxed 13 defect structures with PBEsol, and then, with r²SCAN, the best at each charge that the defect held. A relaxation stops, often at its first step in the second functional, once it is predicted to gain under 4 meV more in the first or 8 meV in the second, and that gain is counted. One that runs out of steps may have up to 50 meV left. The size correction (after Kumagai and Oba) uses a static permittivity taken as 5.4 to 6.0 by axis. In our DFT code's perturbation theory with r²SCAN a polar vibration is too near zero in frequency to fix the permittivity, and that vibration is taken as real and very soft.", "VASP then ran HSE06 on three of the defect's structures and on the perfect cell, with the atoms held. Those are the states that were stable in r²SCAN or might become so, and the hybrid hasn't tested any other charge. The valence-band top is the perfect cell's highest level, moved by r²SCAN's step from its k-point to the true top, and the gap of 5.1 eV is HSE06's by our DFT code.", "As the Fermi level rises through the gap, the defect's charge goes from +1 to 0, then −1. (+1/0) lies 2.43 eV above the valence-band top and 2.69 eV below the conduction-band bottom. (0/−1) lies 2.58 eV above the valence-band top and 2.54 eV below the conduction-band bottom.", "Counting from the valence-band top, the study from r²SCAN's energies, in the same gap, has (+1/0) at 2.29 eV; (0/−1) at 2.61 eV.", "At a charge of +1, it has 1 O at 1.10 Å. At a charge of 0, with one unpaired electron and 90% of the atoms' spin on two S, it has 1 S at 1.36 Å, and one S atom has moved 1.3 Å away from it. At a charge of −1, it has 1 S at 1.38 Å, and one S atom has moved 1.2 Å away from it.", "The charge 0 is stable by only 0.07 eV, which is within this method's error, so it may not be stable at all. HSE06 often makes so wide a gap too narrow, by a few tenths of an eV or, in the widest, by over 2 eV, so levels may lie further from one edge or both than is given, and one just inside the true gap may be missed."]}, "run_times": {"this_property": ["Our DFT code, r²SCAN single point (48 atoms, 15 k-points): 39 s on 4 vCPUs (Intel Xeon 6975P-C).", "Our DFT code, HSE06 single point with band energies (48 atoms, 9 k-points, bands at 2 k-points): 4.8 min on 32 vCPUs (Intel Xeon).", "Our DFT code, r²SCAN single point with band energies (48 atoms, 30 k-points, bands at 4 k-points): 99 s on 4 vCPUs (Intel Xeon Platinum 8259CL).", "Our DFT code, r²SCAN DFPT Γ-point phonons, permittivity and Born charges with their ground state (48 atoms, 15 k-points, further k-points of its own for the field's response): 10 s on one H100 GPU.", "pydefect, finite-size charge corrections, 15 runs: 2 to 3 s each on 4 vCPUs (AMD EPYC), summing to 41 s.", "Its runs, timed or not, include those on the perfect crystal, and the semilocal search for the defect's structures."]}}